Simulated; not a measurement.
{"formula": "Ce3PrNd2N6", "space_group": "C2/m", "property": "electric field gradients and quadrupole couplings", "method": {"name": "r²SCAN", "program": "our DFT code", "known_error": "In our tests on 74 crystals, none a known magnet or with a U, 83 quadrupole couplings lay typically 10% from the measured ones, but small ones can be far off, and in four salts with nearly degenerate d orbitals Fe's Mössbauer splittings were mostly 1.6 to 3 times too large."}, "notes": ["The gradients are for atoms at rest. Vzz is the tensor's principal value of largest size. A coupling is the size of eQVzz/h, for the isotope's tabulated quadrupole moment Q (Stone, IAEA, INDC(NDS)-0833, 2021). A site's number counts its element's sites in the structure's order.", "Spin–orbit coupling is left out, which can move the gradients at and beside Ce. In our tests it moved some heavy elements' by next to nothing, and Bi's in Bi₂Se₃ by over half.", "The gradients are those of the magnetic state, whose order, uneven filling of the orbitals or slight distortion can give a site a gradient or an asymmetry that the structure's symmetry forbids. Where it makes a site's atoms differ, the largest is given. An NQR line leaves out the hyperfine field of that order, which would split it.", "In our tests on five metals of lanthanides with 4f in the core, each relaxed in both codes, our DFT code's and VASP's gradients at atoms other than the lanthanide and Pt differed by up to a quarter, and small ones and their asymmetries by more.", "Any hyperfine field from the 4f moments of Pr and Nd is left out.", "The remaining notes are on the crystal's structure and ground state.", "Pr and Nd are calculated as trivalent, with their 4f electrons held in the core, so those moments and levels are left out. Their PAW files are pslibrary's, regenerated with an added f projector that was set by agreement with VASP.", "r²SCAN leaves the 4f electron of trivalent Ce at the Fermi level, which can make an insulator a metal. A partly filled 4f shell has several states in r²SCAN, and a calculation can end in one that is up to 0.1 eV per atom above the lowest.", "r²SCAN can give a metal moments that are too large, or that the real one lacks, and can choose the wrong order."], "structure": {"cell": {"a": 6.259, "b": 10.84, "c": 6.266, "beta": 109.43}, "sites": [["Ce", "2a", 0, 0, 0], ["Ce", "4g", 0, 0.3331, 0], ["Pr", "2d", 0, 0.5, 0.5], ["Nd", "4h", 0, 0.1666, 0.5], ["N", "4i", 0.2518, 0, 0.7631], ["N", "8j", 0.2443, 0.1679, 0.2366]], "relaxed_in": "r²SCAN", "starting_structure": "a calculated one from the Alexandria database"}, "values": {"sites": {"Ce1": {"Vzz_1e21_V_per_m2": null}, "Ce2": {"Vzz_1e21_V_per_m2": null}, "Pr": {"Vzz_1e21_V_per_m2": null}, "Nd": {"Vzz_1e21_V_per_m2": null}, "N1": {"Vzz_1e21_V_per_m2": 0.22, "asymmetry": 0.49, "Vzz_axis": "at 71° to its shortest bond (to Ce)", "isotope": "14N", "quadrupole_coupling_size_MHz": 0.108, "highest_NQR_line_MHz": 0.095}, "N2": {"Vzz_1e21_V_per_m2": 0.21, "asymmetry": 0.48, "Vzz_axis": "at 71° to its shortest bond (to Ce)", "isotope": "14N", "quadrupole_coupling_size_MHz": 0.102, "highest_NQR_line_MHz": 0.088}}}, "ground_state": {"method": "r²SCAN", "program": "our DFT code", "energy_above_hull_meV_per_atom": 0, "magnetic_order_without_the_4f_moments_of_Pr_and_Nd": "antiferromagnetic"}, "notes_on_the_results": {"notes": ["In 10²¹ V/m², Vzz comes out as +4.59 (asymmetry 0.20) at Ce1 and +4.36 (asymmetry 0.02) at Ce2. That isn't given as a value, since the f shell may be partly filled, and this calculation can't be relied on for which of its orbitals are filled.", "In 10²¹ V/m², Vzz comes out as −3.49 (asymmetry 0.04) at Pr and −4.16 (asymmetry 0.01) at Nd. That isn't given as a value, since the 4f electrons are frozen as a round shell, which leaves out their own gradient.", "By Löwdin's projections, N1's p orbital along the axis of Vzz holds 1.37 electrons, and the two across it 1.38 each on average; N2's p orbital along the axis of Vzz holds 1.37 electrons, and the two across it 1.38 each on average. These counts move charge from anions to cations, so they compare only between sites with like neighbours, and to about 0.03 electron. In our tests an imbalance of under 0.2 electron followed the gradient poorly."]}, "run_times": {"this_property": ["Our DFT code, r²SCAN single point with electric field gradients, 2 runs (24 atoms, spin-polarised): 90 s (256 k-points) and 4.1 min (500 k-points) on 16 vCPUs (Intel Xeon).", "Our DFT code, r²SCAN single point (24 atoms, 256 k-points, spin-polarised): 1.9 min on 16 vCPUs (Intel Xeon).", "Together these used 2.0 vCPU-hours."]}}